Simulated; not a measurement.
{"formula": "LaCuS2", "space_group": "P2_1/c", "property": "infrared spectrum", "method": {"name": "r²SCAN, from the harmonic vibrations at Γ and the Born charges", "program": "dft", "known_error": "In our tests of r²SCAN on 200 measured infrared and Raman lines of 41 crystals, half of the frequencies were within 1.6% and nine in ten within 7%, soft ones worst, but no intensity was compared with a measurement."}, "notes": ["By symmetry, the optical modes are 12Ag + 12Bg, seen in Raman spectra alone; and 11Au + 10Bu, seen in infrared spectra alone.", "The lines are at their harmonic, transverse frequencies. Stability away from Γ wasn't calculated. Intensities are areas, averaged over directions and for a mole of the formula as it's written. A relative one has the largest as 100, and is null where symmetry forbids the line. Brackets give the direction of the field that is absorbed. Only the main shares of the kinetic energy are given. A line with no motion named may still stretch bonds.", "The remaining notes are on the crystal's structure and ground state.", "A real form can lie above another if it is made at high pressure or temperature. DFT can also misrank two forms, as r²SCAN puts rutile above anatase, and hcp Co above bcc.", "r²SCAN puts Cu's and Ag's filled d levels too high, so such a compound's gap is typically 0.6 to 1.1 eV too narrow, and can close."], "caution": "The crystal's structure or ground state is in some doubt; see the notes after the results.", "values": {"infrared_active_lines": 21, "strongest_line_cm-1": 183, "its_intensity_km_per_mol": 342, "total_intensity_km_per_mol": 1646, "highest_polar_longitudinal_frequency_cm-1": 311, "lines": [{"frequency_cm-1": 49, "symmetry": "Ag", "relative_intensity": null, "raman_active": true, "kinetic_energy": "Cu 94%"}, {"frequency_cm-1": 67, "symmetry": "Bg", "relative_intensity": null, "raman_active": true, "kinetic_energy": "Cu 87%"}, {"frequency_cm-1": 68, "symmetry": "Au (∥ b)", "relative_intensity": 1, "raman_active": false, "kinetic_energy": "Cu 79%, La 17%"}, {"frequency_cm-1": 70, "symmetry": "Bu (⊥ b)", "relative_intensity": 2, "raman_active": false, "kinetic_energy": "Cu 91%"}, {"frequency_cm-1": 86, "symmetry": "Bg", "relative_intensity": null, "raman_active": true, "kinetic_energy": "La 72%, Cu 21%"}, {"frequency_cm-1": 87, "symmetry": "Bu (⊥ b)", "relative_intensity": 8, "raman_active": false, "kinetic_energy": "Cu 56%, La 30%"}, {"frequency_cm-1": 88, "symmetry": "Au (∥ b)", "relative_intensity": 2, "raman_active": false, "kinetic_energy": "La 87%"}, {"frequency_cm-1": 91, "symmetry": "Ag", "relative_intensity": null, "raman_active": true, "kinetic_energy": "La 70%, Cu 20%"}, {"frequency_cm-1": 96, "symmetry": "Ag", "relative_intensity": null, "raman_active": true, "kinetic_energy": "La 61%, Cu 29%"}, {"frequency_cm-1": 100, "symmetry": "Au (∥ b)", "relative_intensity": 1, "raman_active": false, "kinetic_energy": "La 59%, Cu 37%"}, {"frequency_cm-1": 103, "symmetry": "Ag", "relative_intensity": null, "raman_active": true, "kinetic_energy": "La 54%, Cu 34%"}, {"frequency_cm-1": 104, "symmetry": "Bg", "relative_intensity": null, "raman_active": true, "kinetic_energy": "La 81%, Cu 15%"}, {"frequency_cm-1": 105, "symmetry": "Au (∥ b)", "relative_intensity": 0, "raman_active": false, "kinetic_energy": "Cu 80%"}, {"frequency_cm-1": 110, "symmetry": "Bg", "relative_intensity": null, "raman_active": true, "kinetic_energy": "Cu 69%, La 19%"}, {"frequency_cm-1": 116, "symmetry": "Bu (⊥ b)", "relative_intensity": 18, "raman_active": false, "kinetic_energy": "Cu 50%, La 40%"}, {"frequency_cm-1": 116, "symmetry": "Ag", "relative_intensity": null, "raman_active": true, "kinetic_energy": "Cu 66%, La 22%"}, {"frequency_cm-1": 118, "symmetry": "Au (∥ b)", "relative_intensity": 9, "raman_active": false, "kinetic_energy": "La 47%, Cu 41%"}, {"frequency_cm-1": 131, "symmetry": "Bg", "relative_intensity": null, "raman_active": true, "kinetic_energy": "Cu 67%, La 23%"}, {"frequency_cm-1": 146, "symmetry": "Bg", "relative_intensity": null, "raman_active": true, "kinetic_energy": "La 80%, Cu 16%"}, {"frequency_cm-1": 146, "symmetry": "Ag", "relative_intensity": null, "raman_active": true, "kinetic_energy": "La 75%, Cu 18%"}, {"frequency_cm-1": 165, "symmetry": "Bu (⊥ b)", "relative_intensity": 19, "raman_active": false, "kinetic_energy": "La 75%"}, {"frequency_cm-1": 183, "symmetry": "Au (∥ b)", "relative_intensity": 100, "raman_active": false, "kinetic_energy": "S 69%, Cu 17%", "motion": "stretches Cu–S"}, {"frequency_cm-1": 184, "symmetry": "Bu (⊥ b)", "relative_intensity": 73, "raman_active": false, "kinetic_energy": "S 66%, La 20%", "motion": "stretches Cu–S"}, {"frequency_cm-1": 198, "symmetry": "Ag", "relative_intensity": null, "raman_active": true, "kinetic_energy": "S 95%"}, {"frequency_cm-1": 201, "symmetry": "Bu (⊥ b)", "relative_intensity": 13, "raman_active": false, "kinetic_energy": "S 91%"}, {"frequency_cm-1": 204, "symmetry": "Ag", "relative_intensity": null, "raman_active": true, "kinetic_energy": "S 86%", "motion": "stretches Cu–S"}, {"frequency_cm-1": 213, "symmetry": "Bu (⊥ b)", "relative_intensity": 77, "raman_active": false, "kinetic_energy": "S 75%, Cu 19%", "motion": "stretches Cu–S"}, {"frequency_cm-1": 218, "symmetry": "Ag", "relative_intensity": null, "raman_active": true, "kinetic_energy": "S 84%", "motion": "stretches Cu–S"}, {"frequency_cm-1": 220, "symmetry": "Au (∥ b)", "relative_intensity": 9, "raman_active": false, "kinetic_energy": "S 95%"}, {"frequency_cm-1": 224, "symmetry": "Bu (⊥ b)", "relative_intensity": 52, "raman_active": false, "kinetic_energy": "S 89%"}, {"frequency_cm-1": 226, "symmetry": "Bg", "relative_intensity": null, "raman_active": true, "kinetic_energy": "S 90%", "motion": "stretches Cu–S"}, {"frequency_cm-1": 227, "symmetry": "Ag", "relative_intensity": null, "raman_active": true, "kinetic_energy": "S 90%"}, {"frequency_cm-1": 229, "symmetry": "Au (∥ b)", "relative_intensity": 43, "raman_active": false, "kinetic_energy": "S 89%", "motion": "stretches Cu–S"}, {"frequency_cm-1": 240, "symmetry": "Au (∥ b)", "relative_intensity": 11, "raman_active": false, "kinetic_energy": "S 96%", "motion": "stretches Cu–S"}, {"frequency_cm-1": 243, "symmetry": "Bg", "relative_intensity": null, "raman_active": true, "kinetic_energy": "S 89%"}, {"frequency_cm-1": 254, "symmetry": "Ag", "relative_intensity": null, "raman_active": true, "kinetic_energy": "S 94%"}, {"frequency_cm-1": 254, "symmetry": "Bg", "relative_intensity": null, "raman_active": true, "kinetic_energy": "S 90%", "motion": "stretches Cu–S"}, {"frequency_cm-1": 261, "symmetry": "Au (∥ b)", "relative_intensity": 2, "raman_active": false, "kinetic_energy": "S 90%", "motion": "stretches Cu–S"}, {"frequency_cm-1": 261, "symmetry": "Bu (⊥ b)", "relative_intensity": 30, "raman_active": false, "kinetic_energy": "S 95%", "motion": "stretches Cu–S"}, {"frequency_cm-1": 273, "symmetry": "Bg", "relative_intensity": null, "raman_active": true, "kinetic_energy": "S 99%", "motion": "stretches Cu–S"}, {"frequency_cm-1": 277, "symmetry": "Bg", "relative_intensity": null, "raman_active": true, "kinetic_energy": "S 95%"}, {"frequency_cm-1": 280, "symmetry": "Ag", "relative_intensity": null, "raman_active": true, "kinetic_energy": "S 94%", "motion": "stretches Cu–S"}, {"frequency_cm-1": 291, "symmetry": "Bg", "relative_intensity": null, "raman_active": true, "kinetic_energy": "S 99%"}, {"frequency_cm-1": 296, "symmetry": "Au (∥ b)", "relative_intensity": 7, "raman_active": false, "kinetic_energy": "S 98%"}, {"frequency_cm-1": 300, "symmetry": "Bu (⊥ b)", "relative_intensity": 3, "raman_active": false, "kinetic_energy": "S 97%", "motion": "stretches Cu–S"}]}, "structure": {"cell": {"a": 6.618, "b": 7.311, "c": 6.929, "beta": 98.05}, "sites": [["La", "4e", 0.1898, 0.0534, 0.301], ["Cu", "4e", 0.4258, 0.6608, 0.4496], ["S", "4e", 0.092, 0.7261, 0.4984], ["S", "4e", 0.4156, 0.1173, 0.725]], "relaxed_in": "r²SCAN", "starting_structure": "a measured one from the Crystallography Open Database"}, "ground_state": {"method": "r²SCAN", "program": "dft", "energy_above_hull_meV_per_atom": 12, "magnetic_order": "none"}, "notes_on_the_results": {"notes": ["The Born charges, as means over directions and each element's atoms, are 4.36 for La, 0.73 for Cu and −2.54 for S.", "The remaining notes are on the crystal's structure and ground state.", "The crystal lies 12 meV per atom above another structure of this formula, one from our own calculations in space group Pnma."]}, "run_times": {"this_property": ["r²SCAN DFPT Γ-point phonons, permittivity and Born charges with their ground state (16 atoms, 48 k-points, 5×5×5 k-mesh for the density and further k-points of its own for the field's response): 2.1 min on 16 vCPUs (AMD EPYC)."]}}